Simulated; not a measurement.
{"formula": "Si", "space_group": "Cmcm", "property": "Bader charges", "method": {"name": "r²SCAN, with Bader's analysis of the density", "program": "our DFT code", "known_error": "In our tests on over 100 crystals, our DFT code's and VASP's mean charges of an element differed by 0.01 e in the median, and by about 0.3 e at most, in perchlorates, where our DFT code's match a calculation with all the electrons."}, "notes": ["Sites are numbered by element in the order of the structure's list, and are given only where an element's atoms differ by 0.05 e or more.", "A Bader charge is not an oxidation state: in a salt it's usually smaller, and in an alloy it also counts how the atoms share the space.", "Our own script averages the atoms' charges, and gives any maximum of the density on a bond between two like atoms of a non-metal or metalloid to those atoms.", "The remaining notes are on the crystal's structure and ground state.", "A crystal with this formula and space group has been made, but this one began from another, predicted structure, and needn't have the same arrangement of atoms.", "The gap in r²SCAN is typically 20 to 30% too narrow, by our tests."], "caution": "The crystal's structure or ground state is in some doubt; see the notes after the results.", "values": {"mean_charges_e": {"Si": 0.0}, "charges_of_unlike_sites_e": {"Si1": 0.05, "Si2": -0.04, "Si3": 0.0, "Si4": 0.0}, "mean_basin_volumes_Å3": {"Si": 20.7}}, "structure": {"cell": {"a": 3.844, "b": 17.327, "c": 7.459}, "sites": [["Si", "4c", 0, 0.1985, 0.25], ["Si", "4c", 0, 0.7765, 0.25], ["Si", "8f", 0, 0.1312, 0.5205], ["Si", "8f", 0, 0.4428, 0.086]], "relaxed_in": "r²SCAN", "starting_structure": "a calculated one from the Open Quantum Materials Database"}, "ground_state": {"method": "r²SCAN", "program": "our DFT code", "energy_above_hull_meV_per_atom": 48, "magnetic_order": "none"}, "notes_on_the_results": {"notes": ["The remaining notes are on the crystal's structure and ground state.", "Another structure of this formula, a measured one (COD 4104917) in space group Fd-3m, lies 48 meV per atom below the crystal."]}, "run_times": {"this_property": ["Our DFT code, r²SCAN single point with Bader charges (12 atoms, 200 k-points): 15 s on 4 vCPUs (AMD EPYC)."]}}